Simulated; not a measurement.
{"formula": "Li3NpSn2Se6", "space_group": "C2/m", "property": "relaxed structure and formation energy", "method": {"name": "r²SCAN", "program": "dft", "known_error": "On compounds of Pa to Cm in our tests, with or without rVV10, it missed over 50 measured formation enthalpies by 0.07 to 0.08 eV per atom and 147 volumes by 2.2% on average."}, "notes": ["A learned potential took the relaxation's first steps, and DFT finished it. No distortion of lower symmetry was looked for, except any that an order of spins or orbitals brings, so the crystal may be unstable against one.", "The values with spin–orbit coupling rest on a further run, with no atom moved and the spins started along c. All the others leave it out. With Pa to Cm we haven't tested the coupling's effect on the formation energy against measurement, and it can differ much between functionals and between programs.", "The hull is built from a list of measured and predicted phases of these elements, in the same method. Most of those were relaxed by a learned potential and then loosely by DFT, which in a few left the potential's cell as it was.", "In our tests the cohesive energies of Th to Cm missed by up to 1 eV per atom.", "The states at the Fermi level are averaged over about 0.1 eV.", "A label such as Li1 counts that element's sites, in the structure's order.", "The formation energy is relative to bcc Li, α-Np, grey Sn and trigonal Se.", "Our list of phases has no other structure of this formula, so none was compared.", "A partly filled 5f shell has several states in r²SCAN, and a calculation can end in one that is up to 0.1 eV per atom above the lowest, with another gap and another ranking of the magnetic orders.", "The moments on neptunium are the spins alone, without the orbital moment, which opposes the spin and is usually as large or larger. The real moments on neptunium, and their order, may be quite different, or they may vanish.", "Neptunium has no stable isotope, so this crystal is radioactive.", "r²SCAN puts the filled 5f levels of neptunium too high and the empty ones too low, which can close a gap.", "r²SCAN can give a metal moments that are too large, or that the real one lacks, and can choose the wrong order."], "structure": {"cell": {"a": 7.14, "b": 12.333, "c": 6.857, "beta": 110.48}, "sites": [["Li", "2a", 0, 0, 0], ["Li", "4g", 0, 0.3268, 0], ["Np", "2d", 0, 0.5, 0.5], ["Sn", "4h", 0, 0.1655, 0.5], ["Se", "4i", 0.2618, 0, 0.7533], ["Se", "8j", 0.2478, 0.3382, 0.756]], "relaxed_in": "r²SCAN", "before_relaxation": {"source": "a calculated one from the Alexandria database", "space_group": "C2/m", "cell": {"a": 7.222, "b": 12.494, "c": 6.812, "beta": 110.75}, "sites": [["Li", "2a", 0, 0, 0], ["Li", "4g", 0, 0.3301, 0], ["Np", "2d", 0, 0.5, 0.5], ["Sn", "4h", 0, 0.1665, 0.5], ["Se", "4i", 0.2692, 0, 0.7516], ["Se", "8j", 0.2437, 0.3421, 0.7574]]}}, "values": {"formation_energy_eV_per_atom": -1.097, "energy_above_hull_meV_per_atom": 49, "cohesive_energy_eV_per_atom": 3.66, "band_gap_eV": 0.0, "states_at_fermi_level_per_eV_per_atom": 0.31, "unenhanced_sommerfeld_coefficient_mJ_per_K2_per_mol_of_atoms": 0.73, "density_g_per_cm3": 5.69, "volume_Å3_per_atom": 23.57, "magnetic_order": "antiferromagnetic", "kind_of_order_is_decided_in_this_method": true, "net_moment_μB_per_formula_unit": 0.0, "formation_energy_with_spin_orbit_eV_per_atom": -1.09, "band_gap_with_spin_orbit_eV": 0.0, "states_at_fermi_level_with_spin_orbit_per_eV_per_atom": 0.31, "dimensions_of_bonding": 3, "is_polar": false, "nearest_neighbours_Å": {"Li–Se": 2.81, "Np–Se": 2.82, "Sn–Se": 2.9}, "neighbours": {"Li1": "6 Se (4 at 2.81 and 2 at 2.93 Å) [LiSe₆ octahedron, angles 86 to 94°]", "Li2": "6 Se (2 at 2.83, 2 at 2.84 and 2 at 2.88 Å) [LiSe₆ octahedron, angles 84 to 95°]", "Np": "6 Se (2 at 2.82 and 4 at 2.83 Å) [NpSe₆ octahedron]", "Sn": "6 Se (2 at 2.90, 2 at 2.92 and 2 at 2.93 Å) [SnSe₆ octahedron]", "Se1": "1 Np at 2.82 Å, 3 Li (2 at 2.88 and 1 at 2.93 Å) and 2 Sn at 2.90 Å", "Se2": "3 Li (1 at 2.81, 1 at 2.83 and 1 at 2.84 Å), 1 Np at 2.83 Å and 2 Sn at 2.92 and 2.93 Å"}, "shortest_distances_of_other_pairs_Å": {"Li–Sn": 3.96, "Li–Np": 3.99}, "lowest_mixture_of_other_formulas": [{"formula": "Li4SnSe4", "space_group": "Pnma", "share_of_atoms": 0.375, "formation_energy_eV_per_atom": -1.119, "structure_is_from": "the Materials Project"}, {"formula": "Li2SnSe3", "space_group": "Cc", "share_of_atoms": 0.25, "formation_energy_eV_per_atom": -0.963, "structure_is_from": "the Materials Project"}, {"formula": "Np2Se3", "space_group": "Pnma", "share_of_atoms": 0.208, "formation_energy_eV_per_atom": -1.964, "structure_is_by_analogy": true}, {"formula": "SnSe", "space_group": "Pnma", "share_of_atoms": 0.167, "formation_energy_eV_per_atom": -0.455, "structure_is_from": "the Materials Project"}], "energy_above_that_mixture_meV_per_atom": 49}, "notes_on_the_results": {"notes": ["Through its 6 Se, each Li shares edges with 6 Li, 2 Np and 4 Sn, and corners with 2 Np and 4 Sn. Through its 6 Se, Np shares edges with 6 Li and 6 Sn, and corners with 6 Li. Through its 6 Se, Sn shares edges with 6 Li, 3 Np and 3 Sn, and corners with 6 Li."]}, "run_times": {"relaxation_and_ground_state": ["The learned potential PET-OMat, first guess at the structure, which DFT may not use (12 atoms): 9 s on 4 vCPUs (AMD EPYC).", "r²SCAN single point (12 atoms, 36 k-points, spin-polarised): 84 s on 4 vCPUs (Intel Xeon).", "r²SCAN single point, 9 runs (spin-polarised): from 63 s (12 atoms, 192 k-points, light settings) to 11 min (24 atoms, 96 k-points, light settings) on 16 vCPUs (Intel Xeon), summing to 28 min.", "r²SCAN single point, 3 runs (24 atoms, spin-polarised): from 11 min (168 k-points) to 44 min (180 k-points) on 32 vCPUs (Intel Xeon), summing to 92 min.", "r²SCAN relaxation, 3 runs (spin-polarised): from 5.5 min (12 atoms, 135 k-points, 7 steps) to 12 min (12 atoms, 7×7×7 k-mesh, 6 steps) on 16 vCPUs (Intel Xeon), summing to 27 min.", "r²SCAN relaxation (24 atoms, 90 k-points, spin-polarised, 4 steps): 24 min on 32 vCPUs (Intel Xeon).", "r²SCAN single point with band energies (24 atoms, 180 k-points, bands at 232 k-points, spin-polarised): 14 min on 32 vCPUs (Intel Xeon).", "r²SCAN single point with density of states (24 atoms, 32 k-points, 256-point k-mesh for the density of states, spin-polarised): 6.4 min on 16 vCPUs (Intel Xeon).", "r²SCAN+SOC single point with density of states (24 atoms, 32 k-points, 256-point k-mesh for the density of states): 16 min on 16 vCPUs (AMD EPYC).", "Together these used 89 vCPU-hours."]}}